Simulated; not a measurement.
{"formula": "BaY2NiO5", "space_group": "Immm", "property": "band gap and magnetic moments under pressure", "method": {"name": "r²SCAN+U (U = 2.4 eV on Ni), from cells of slightly less and more volume with the shape and atoms relaxed, at 0 K", "program": "dft", "known_error": "In our tests of r²SCAN on nine mostly stiff crystals without moments, the gap's dE/d ln V was on average 1.0 eV from the measured one and its dE/dP 7 meV per GPa, though a soft crystal's error per GPa can be many times that, and those tests say nothing of a magnet's slopes."}, "notes": ["The remaining notes are on the crystal's structure and ground state.", "A real form can lie above another if it is made at high pressure or temperature. DFT can also misrank two forms, as r²SCAN puts rutile above anatase, and hcp Co above bcc.", "In our tests on oxides of divalent Mn or Ni, the gap in r²SCAN with a U was mostly too narrow, by up to 1.8 eV.", "r²SCAN+U can choose the wrong magnetic order, or give one to a crystal that really has none."], "caution": "The crystal's structure or ground state is in some doubt; see the notes after the results.", "structure": {"cell": {"a": 3.772, "b": 5.761, "c": 11.346}, "sites": [["Ba", "2a", 0, 0, 0], ["Y", "4j", 0.5, 0, 0.297], ["Ni", "2c", 0.5, 0.5, 0], ["O", "2d", 0.5, 0, 0.5], ["O", "8l", 0, 0.2404, 0.3508]], "relaxed_in": "r²SCAN+U (U = 2.4 eV on Ni)", "starting_structure": "a measured one from the Crystallography Open Database"}, "values": {"gap_slope_with_pressure_meV_per_GPa": -28.5, "gap_slope_with_log_volume_eV": 4.1, "least_direct_gap_slope_with_log_volume_eV": 3.14, "log_moment_slope_with_log_volume": 0.04, "hydrostatic_bulk_modulus_GPa": 144}, "ground_state": {"method": "r²SCAN+U", "program": "dft", "energy_above_hull_meV_per_atom": 9, "band_gap_eV": 2.72, "magnetic_order": "antiferromagnetic"}, "notes_on_the_results": {"notes": ["With 2% less and more volume (steps of 0.02 in ln V), and the shape and atoms relaxed, in the same magnetic order, the pressure changes by +3.00 and −2.75 GPa, which is a bulk modulus of 144 GPa. Each 1% of volume changes a by 0.30%, b by 0.37% and c by 0.33%.", "The r²SCAN+U gap changes by −85 meV when squeezed and by +79 meV when stretched, so dE/d ln V is 4.10 eV and dE/dP is −28.5 meV per GPa.", "The least direct gap changes by −65 meV when squeezed and by +61 meV when stretched, so its dE/d ln V is 3.14 eV and its dE/dP is −21.9 meV per GPa.", "The integral of the spin density's size, which is 0.23 μB per atom, changes by −0.08% when squeezed and by +0.08% when stretched, so d ln m/d ln V is 0.04.", "The remaining notes are on the crystal's structure and ground state.", "The crystal lies 9 meV per atom above another structure of this formula, one built by analogy with a form of BaY₂CoO₅, in space group Pnma."]}, "run_times": {"this_property": ["r²SCAN+U relaxation in a fixed cell, 7 runs (18 atoms, 200 k-points, spin-polarised): from 20 s (2 steps) to 35 s (4 steps) on 16 vCPUs, summing to 3.4 min.", "r²SCAN+U single point with band energies, 3 runs (18 atoms, 200 k-points, spin-polarised): from 18 s (bands at 48 k-points) to 28 s (bands at 59 k-points) on 16 vCPUs, summing to 65 s.", "Together these used 71 vCPU-minutes."]}}